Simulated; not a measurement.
{"property": "core-level binding energies and their shifts (XPS)", "surface": "bare Rh(111)", "species": "SiH3(NiPr2) ((diisopropylamino)silane), adsorbed whole. Its H is near enough to the surface's Rh for a long or partial bond.", "structure_from": "r²SCAN+rVV10 in our DFT code relaxed it, after a search with a learned potential. It's the lowest structure found in which the adsorbate stays whole, but the search also met a lower product of a reaction. In that functional it lies at -1.05 eV from the clean slab and the free adsorbate.", "series": ["Core levels after adsorption of the monoaminosilanes on bare Rh(111), changing the amino group", "Core levels after adsorption of SiH3(NiPr2) on the close-packed faces of bare metals, changing the metal"], "slab": "The slab was cut from the bulk crystal, with 4 atomic layers. The lowest 2 are held at the bulk's places. Here its cell has 64 Rh, Si, 17 H, 6 C and N in all, on 0.99 nm², which makes 1.01 of the added species per nm².", "definition": "A binding energy is the energy that takes one electron out of that atom's core shell, with the other electrons relaxed and the nuclei held, as in the main line of an X-ray photoelectron spectrum (XPS). It counts from the Fermi level. For a shift from a gas, the clean face's work function is added. A shift is this line less the other, so that a positive one is a higher binding energy. Its initial-state part is the change in the depth of the shell's Kohn–Sham level without a hole, and its final-state part is the rest, which is negative where the hole is better screened. Satellites, multiplets and vibrations are left out.", "method": "Plane-wave PAW DFT in VASP 6.6.1, in r²SCAN, RPBE and PBEsol, all on that one structure, with a cutoff of 450 eV, real-space projectors, Gaussian smearing of 0.15 eV, a Γ-centred 3×3 mesh, and the Coulomb kernel cut off across the vacuum. The PAW files are Rh, Si_GW, H, C and N_GW. Each energy is the difference of two self-consistent total energies, with and without the hole (ΔSCF). The hole is spherical and has no spin, and the rest of the core is frozen. The runs have no spin. The electron goes to the Fermi level. Our own classical correction, for a charge and its mirror image with the calculated dipole, takes out the repulsion of the hole's periodic images. Charges are Bader's, from critic2, and count the hole's own. They're only a rough guide to a shift, since a hole makes its atom's basin swell, and the border between two atoms of one element moves easily. So a species' gain of Bader electrons overstates what the hole draws from the slab, most of all where its atom is bonded to the surface. A bond here is a distance within about 0.4 Å of the sum of two covalent radii.", "scale": "The calculation gives only differences, so each functional is made to match one measured line of each element, which no shift depends on: Si 2p3/2 at 107.1 eV in SiH4 gas (our estimate from the 107.3 eV that Ozaki et al., 2016 give for Si 2p, which we take for the doublet's centre); N 1s at 405.52 eV in NH3 gas (as given by Jana and Herbert, 2023); C 1s at 290.84 eV in CH4 gas (as given by Wang and Chong, 2025); Rh 3d5/2 at 307.2 eV from the Fermi level in rhodium (as given by the X-Ray Data Booklet).", "known_errors": "Our lab check was on faces of metals, clean and with atoms or small molecules. r²SCAN missed 19 measured shifts of the substrate's own top atoms by 0.07 eV on average, or 20% of their mean size (RPBE by 0.06 eV and PBEsol by 0.06 eV), and by 0.1 at most, and had the right sign in 15 of the 15 of 0.2 eV or more. It missed 34 binding energies by 0.20 eV on average, or 0.05% (RPBE by 0.26 eV and PBEsol by 0.27 eV), and by 0.7 at most. In a change of those from one species or surface to another it missed by 0.29 eV, or 23% of the changes' mean size. That met our own marks. It had no case like this one, with such a species on this sort of substrate, so these values' errors may be larger. On the molecules by which we chose the PAW files, r²SCAN's shifts differed on average from those of all-electron PySCF, whose whole core relaxes, by 0.18 eV for Si (7%; 6 molecules; 0.11 eV in the final-state part alone), 0.04 eV for N (1%; 8 molecules; 0.02 eV in the final-state part alone) and 0.05 eV for C (1%; 10 molecules; 0.03 eV in the final-state part alone). No all-electron calculation has tested the frozen core of Rh. In tests on Al, Cu or Ru, a line moved by 0.02 eV on average and 0.07 at most with the holes twice as far apart, at the same coverage (6 holes, in PBEsol); by 0.01 eV on average and 0.02 at most with a finer k-mesh (6 holes, in PBEsol); by 0.04 eV on average and 0.14 at most with a cutoff of 600 eV and exact projectors (6 holes, in r²SCAN). At the top of a tall species the holes' distance moved one by 0.11 eV. No thicker slab of a metal was tested. No shift of a surface species from a free molecule was checked against measurements, and such a one also has the error of the face's vacuum level. The lines are for this coverage, and include the field of the species in the other cells. In three PBEsol tests outside metals, a quarter of the coverage moved a line by 0.14 to 0.37 eV, or 14 to 27% of the species' change to the vacuum level. A line also depends on its structure: bonds 0.02 Å shorter moved one molecule's Hf 4f by 0.22 eV.", "substrate": {"about": "Its own lines are of a hole in a supercell of 64 atoms of the bulk crystal, at the slab's calculated lattice. The scales' crystals have lattices of their own, so even a pure metal's line can differ a little from the one that sets its scale.", "binding_energy_eV": {"Rh 3d5/2": {"r²SCAN": 307.22, "RPBE": 307.22, "PBEsol": 307.22}}, "clean_face's_work_function_eV": {"r²SCAN": 5.14, "RPBE": 4.97, "PBEsol": 5.29}, "work_function_with_the_species_in_r²SCAN_eV": 4.66}, "lines": [{"line": "Si 2p3/2", "atom": "Si1", "which_is": "Si in SiH3(NiPr2) (which has no bond to the surface), bonded to 3 H and N", "atoms_like_it_with_itself": 1, "bond_lengths_ang": {"H": [1.48, 1.48, 1.49], "N": [1.72]}, "height_over_the_clean_face's_outermost_heavy_atom_ang": 5.9, "doubt": "With a hole in every cell the work function is under 2 eV, so the species probably draws too many electrons. In one such test, putting the holes twice as far apart cut those by 30%, and the line by 0.11 eV. The hole draws much of an electron from the slab, although its species has no bond to the surface. That state may be weak in a spectrum, whose main line would then lie higher.", "binding_energy_eV": {"r²SCAN": 101.07, "RPBE": 101.05, "PBEsol": 100.85}, "shifts": [{"from": "free SiH3(NiPr2)'s Si bonded to 3 H and N", "eV": {"r²SCAN": -0.21, "RPBE": -0.33, "PBEsol": -0.24}, "initial-state_part_in_r²SCAN_eV": 0.81, "final-state_part_in_r²SCAN_eV": -1.02}], "in_r²SCAN": {"bader_charge_without_and_with_the_hole_e": [2.73, 2.04], "species'_gain_of_bader_electrons_with_the_hole": 0.47, "correction_for_the_hole's_images_already_included_eV": -0.37}}, {"line": "N 1s", "atom": "N2", "which_is": "N in SiH3(NiPr2) (which has no bond to the surface), bonded to 2 C and Si", "atoms_like_it_with_itself": 1, "bond_lengths_ang": {"C": [1.47, 1.47], "Si": [1.72]}, "height_over_the_clean_face's_outermost_heavy_atom_ang": 4.3, "doubt": "With a hole in every cell the work function is under 2 eV, so the species probably draws too many electrons. In one such test, putting the holes twice as far apart cut those by 30%, and the line by 0.11 eV.", "binding_energy_eV": {"r²SCAN": 397.91, "RPBE": 397.92, "PBEsol": 397.92}, "shifts": [{"from": "free SiH3(NiPr2)'s N bonded to 2 C and Si", "eV": {"r²SCAN": -0.59, "RPBE": -0.7, "PBEsol": -0.6}, "initial-state_part_in_r²SCAN_eV": 0.93, "final-state_part_in_r²SCAN_eV": -1.52}], "in_r²SCAN": {"bader_charge_without_and_with_the_hole_e": [-1.55, -1.35], "species'_gain_of_bader_electrons_with_the_hole": 0.33, "correction_for_the_hole's_images_already_included_eV": -0.28}}, {"line": "C 1s", "atom": "C3", "which_is": "C in SiH3(NiPr2) (which has no bond to the surface), bonded to H, N and 2 C", "atoms_like_it_with_itself": 2, "bond_lengths_ang": {"H": [1.11], "N": [1.47], "C": [1.52, 1.52]}, "height_over_the_clean_face's_outermost_heavy_atom_ang": 3.3, "binding_energy_eV": {"r²SCAN": 285.08, "RPBE": 285.04, "PBEsol": 284.98}, "shifts": [{"from": "free SiH3(NiPr2)'s C bonded to H, N and 2 C", "eV": {"r²SCAN": -1.14, "RPBE": -1.27, "PBEsol": -1.16}, "initial-state_part_in_r²SCAN_eV": 0.92, "final-state_part_in_r²SCAN_eV": -2.06}], "in_r²SCAN": {"bader_charge_without_and_with_the_hole_e": [0.42, -0.71], "species'_gain_of_bader_electrons_with_the_hole": 0.36, "correction_for_the_hole's_images_already_included_eV": -0.11}}, {"line": "C 1s", "atom": "C4", "which_is": "C in SiH3(NiPr2) (which has no bond to the surface), bonded to 3 H and C", "atoms_like_it_with_itself": 4, "bond_lengths_ang": {"H": [1.09, 1.09, 1.1], "C": [1.52]}, "height_over_the_clean_face's_outermost_heavy_atom_ang": 3.3, "binding_energy_eV": {"r²SCAN": 284.01, "RPBE": 284.01, "PBEsol": 283.87}, "shifts": [{"from": "free SiH3(NiPr2)'s C bonded to 3 H and C", "eV": {"r²SCAN": -1.15, "RPBE": -1.28, "PBEsol": -1.18}, "initial-state_part_in_r²SCAN_eV": 0.88, "final-state_part_in_r²SCAN_eV": -2.03}], "in_r²SCAN": {"bader_charge_without_and_with_the_hole_e": [-0.03, -1.11], "species'_gain_of_bader_electrons_with_the_hole": 0.33, "range_of_the_like_atoms'_initial-state_shifts_from_this_one_eV": [-0.12, 0.09], "correction_for_the_hole's_images_already_included_eV": -0.11}}], "agreement_of_the_functionals": {"shifts_whose_sign_they_agree_on": 4, "shifts_whose_sign_they_disagree_on": 0, "their_mean_span": "0.12 eV, or 16% of the shifts' mean size"}, "structure": {"about": "In Å, with z along the outward normal. The atoms with lines are numbered, and the rest of the species and the slab's nearest atoms follow.", "cell_ang": [[10.714, 0.0, 0.0], [-5.357, 9.279, 0.0], [0.0, 0.0, 24.0]], "atoms": ["Si1 0.00 0.00 0.00", "N2 -0.55 0.19 -1.62", "C3 0.32 0.73 -2.67", "C4 1.72 0.12 -2.64", "H -1.20 0.02 0.88", "H 0.91 1.12 0.35", "H 0.74 -1.27 0.27", "C -1.53 -1.78 -2.80", "C -1.79 -0.48 -2.03", "C -2.74 0.45 -2.78", "C 0.37 2.25 -2.64", "H -0.99 -1.56 -3.74", "H -0.90 -2.47 -2.24", "H -2.47 -2.28 -3.05", "H -2.29 -0.76 -1.10", "H -2.28 0.79 -3.73", "H -2.96 1.34 -2.20", "H -3.67 -0.06 -3.02", "H -0.13 0.44 -3.65", "H 0.78 2.60 -1.69", "H -0.62 2.68 -2.77", "H 1.02 2.64 -3.44", "H 1.68 -0.97 -2.74", "H 2.33 0.52 -3.47", "H 2.24 0.37 -1.71", "Rh -1.47 -1.87 -5.91", "Rh 2.54 -8.82 -5.92", "Rh -5.49 -8.82 -5.94", "Rh -2.81 -8.82 -5.93", "Rh -4.15 -6.50 -5.93", "Rh 3.88 -6.49 -5.94", "Rh 1.21 -1.87 -5.94", "Rh 1.20 -11.15 -5.94", "Rh -2.82 -4.19 -5.94", "Rh -0.14 -8.82 -5.93", "Rh 1.20 -6.50 -5.94", "Rh -0.13 -4.19 -5.94"]}, "run_times": ["the ground state of a slab in VASP, in PBEsol and then RPBE and then r²SCAN (89 atoms): 1,854 s on 16 vCPUs (AMD EPYC).", "a core hole of a slab in VASP, in PBEsol and then RPBE and then r²SCAN, 4 runs (89 atoms): 1,962 to 3,390 s each on 16 vCPUs (AMD EPYC)."]}